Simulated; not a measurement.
{"material": "amorphous B₃₇Al₃₆Si₂₇ oxynitride with 32% N", "family": "silicate glasses and oxynitrides", "design": {"base": "B", "second": "Al", "second_percent": 36, "third": "Si", "third_percent": 27, "fourth": null, "fourth_percent": 0, "nitrogen": 32}, "nominal_atomic_percent": {"Al": 14.94, "B": 15.36, "N": 18.72, "O": 39.78, "Si": 11.21}, "method": "The learned potential PET-MAD-S 1.6 cooled 6 melts of about 100 atoms (starting temperature 3800 to 4200 K) at 110 to 120 K/ps, with its pressure corrected to DFT's, to 45% of their starting temperature, and then to 300 K in a few ps. r²SCAN+rVV10 then relaxed each glass's atoms and volume at 0 K. Springs kept the hot anions from pairing. So fast a quench leaves more disorder than a real glass has, and the composition may really crystallise or unmix. VASP then calculated the cells in r²SCAN+rVV10 at one k-point, without spin. A cell counts as relaxed if no force is over 0.15 eV/Å. A learned potential proposes how the ions follow a strain or a field, and directions in which it slides are pinned. That can leave one cell's modulus a fifth too high. The moduli are Voigt's averages, an upper bound. Neighbours are counted within 1.32 times the cation's usual distance to its three nearest anions, and their means are over the cations. The mean bond length averages each kind of bond's median. The formation energy is from the elements' crystals and molecules, whose runs had their own cutoff and k-meshes, with no correction. The electrons' responses are plain r²SCAN's. The spectrum is of independent electrons on a finer mesh, with the empty bands raised by HSE06's shift. Tauc's line is fitted where α is 30,000 to 200,000 per cm, and no gap is given where it ends well below the cells' lowest transitions. The index is at 633 nm, from ε∞ in a finite field, with that spectrum's dispersion.", "check_against_measurements": {"summary": "Against measurements on dense films and bulk glasses of oxides and oxynitrides, this method's mean error, and its root-mean-square error in a change, were: density 1% low and 5% (45 cases); Young's modulus 18% low and 21% (29 cases); index 1% high and 3% (34 cases); dielectric constant κ 3% low and 37% (76 cases); Tauc gap 13% low and 23% (31 cases, and 1 with no value). Over amorphous materials of all sorts, they were 1% high and 2% for 50 bond lengths, and 1% high and 13% for 53 coordination numbers. No formation energy or thermal conductivity was compared.", "properties": {"density": {"bar": "met", "least_change_taken_as_resolved": "12%"}, "Young's modulus": {"bar": "missed, with an error in a change of 21% (23% among films), against a bar of 11% and 64% for predicting no change", "least_change_taken_as_resolved": "26%"}, "refractive index": {"bar": "missed, with an error in a change of 4.1% among films, against a bar of 3.5% and 19% for predicting no change", "least_change_taken_as_resolved": "7%"}, "dielectric constant κ": {"bar": "missed, with an error in a change of 37% (45% among films), against a bar of 15% and 90% for predicting no change", "least_change_taken_as_resolved": "57%"}, "Tauc gap": {"bar": "missed, with an error in a change of 23%, against a bar of 9% and 39% for predicting no change", "least_change_taken_as_resolved": "26%"}, "mean bond length": {"bar": "missed, with an error in a change of 2.7% among films, against a bar of 2% and 22% for predicting no change", "least_change_taken_as_resolved": "4%"}, "mean coordination number": {"bar": "missed, with an error in a change of 13% (15% among films), against a bar of 10% and 69% for predicting no change", "least_change_taken_as_resolved": "17%"}}}, "caution": "Some of these results are doubtful; see the notes after them.", "density_g_per_cm3": {"mean": 2.518, "standard_error": 0.048, "cells": 6}, "youngs_modulus_gpa": {"mean": 109.378, "standard_error": 7.524, "cells": 6}, "refractive_index": {"mean": 1.699, "standard_error": 0.01, "cells": 4}, "static_dielectric_constant": {"mean": 6.4, "standard_error": 0.186, "cells": 4}, "tauc_gap_ev": {"mean": 5.617, "standard_error": 0.093, "cells": 4}, "mean_coordination": {"mean": 3.659, "standard_error": 0.031, "cells": 6}, "mean_bond_length_angstrom": {"mean": 1.656, "standard_error": 0.002, "cells": 6}, "formation_energy_ev_per_atom": {"mean": -2.242, "standard_error": 0.01, "cells": 6}, "reuss_lower_bound_on_youngs_modulus_gpa": 92.979, "neighbours": {"Al": {"N": {"number": 1.389, "median_distance_angstrom": 1.876}, "O": {"number": 2.811, "median_distance_angstrom": 1.799}}, "B": {"N": {"number": 1.337, "median_distance_angstrom": 1.433}, "O": {"number": 1.522, "median_distance_angstrom": 1.378}}, "N": {"Al": {"number": 1.116, "median_distance_angstrom": 1.876}, "B": {"number": 1.098, "median_distance_angstrom": 1.433}, "Si": {"number": 0.884, "median_distance_angstrom": 1.723}}, "O": {"Al": {"number": 1.059, "median_distance_angstrom": 1.799}, "B": {"number": 0.586, "median_distance_angstrom": 1.378}, "Si": {"number": 0.715, "median_distance_angstrom": 1.631}}, "Si": {"N": {"number": 1.478, "median_distance_angstrom": 1.723}, "O": {"number": 2.552, "median_distance_angstrom": 1.631}}}, "spectrum": {"note": "Near and below the gap it includes the defect states that so fast a quench leaves.", "photon_energy_ev": [4.6, 5.1, 5.6, 6.1, 6.6, 7.1, 7.6, 8.1, 8.6], "epsilon_2": [0.002, 0.008, 0.035, 0.152, 0.372, 0.655, 1.144, 1.575, 1.901]}, "notes_on_the_results": {"known_limit": "Over the 6 cells of amorphous B₃₇Al₃₆Si₂₇ oxynitride with 32% N, 15 of the 92 B atoms have only two neighbours. The learned potential's fast quench often leaves such atoms, so boron's coordination here, and the properties that depend on it, needn't be a real glass's.", "remarks": ["HSE06's highest filled and lowest empty levels at Γ, which may be a defect's, lie 5.12, 4.65, 4.96, 5.19 eV apart in the cells. It puts the six levels on each side of the gap 0.96 eV further apart, on average, than r²SCAN does.", "Tauc's line is fitted to the cells' mean r²SCAN spectrum of independent electrons, raised by that much, where α is 30,000 to 200,000 cm⁻¹. α first reaches 10,000 cm⁻¹ at 5.90 eV and 100,000 cm⁻¹ at 7.00 eV.", "The cells' own indices are 1.726, 1.676, 1.694, 1.698, and those cells' mean density is 2.578 g/cm³."]}, "run_times": ["melt and quench on the learned potential PET-MAD-S 1.6 (with VASP's single points, to correct its pressure), 6 runs (99 to 101 atoms): 6,448 to 6,896 s each on 4 vCPUs (AMD EPYC).", "r²SCAN+rVV10 relaxation in VASP, 6 runs (99 to 101 atoms): 236 to 427 s each on 16 vCPUs (AMD EPYC).", "r²SCAN response to a field in VASP, 4 runs (99 to 101 atoms): 611 to 1,380 s each on 16 vCPUs (AMD EPYC).", "r²SCAN+rVV10 force constants in VASP, 4 runs (99 to 101 atoms): 373 to 748 s each on 16 vCPUs (AMD EPYC, Intel Xeon).", "r²SCAN+rVV10 elastic constants in VASP, 6 runs (99 to 101 atoms): 527 to 898 s each on 16 vCPUs (AMD EPYC, Intel Xeon).", "HSE06 levels in VASP, 4 runs (99 to 101 atoms): 82 to 128 s each on 16 vCPUs (AMD EPYC, Intel Xeon).", "r²SCAN optical spectrum in VASP, 4 runs (99 to 101 atoms): 335 to 676 s each on 16 vCPUs (AMD EPYC, Intel Xeon)."]}